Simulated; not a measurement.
{"reaction": "ScCl3(C2H4) → ScCl3 + C2H4", "what": "Loss of C2H4 from trichloro(ethylene)scandium as a neutral molecule, in the gas", "ligands": {"C2H4": "ethylene"}, "about": "Each species is calculated as one uncharged molecule in vacuum, in its lowest form found, whatever its form in a real solid, liquid or vapour. Molecules are chosen to fill series, and some have never been made.", "series": ["Loss of C2H4 from MCl3(C2H4) as a neutral molecule, in the gas", "Loss of L from ScCl3L as a neutral molecule, in the gas"], "method": {"program": "The DFT code, in Gaussian basis sets, with all electrons and scalar relativity (X2C).", "structures": "Shapes, conformers and spins were searched with the learned potential OrbMol-v2. The lowest few of each spin were then relaxed in PBE0-D3(BJ), which also gave the harmonic vibrations. That used x2c-TZVPPall on C and H, and the energies' basis on other atoms.", "energies": "Single points on those structures, each with a search for lower electronic states, in x2c-TZVPPall (quadruple zeta from K on) with added diffuse functions, and with no counterpoise correction. Open shells are unrestricted, and so is a singlet where that lowers it. Each species has the spin that is lowest in ωB97M-V, which is the main method. ωB97M(2) is a double hybrid.", "CCSD(T)": "On restricted Hartree–Fock orbitals, in x2c-TZVPPall, plus MP2's change on going to x2c-QZVPPall with added diffuse functions. Hf to Hg instead have cc-pwCVTZ-PP and cc-pwCVQZ-PP, with core potentials. The valence is correlated, with any shells just under it, and the rest is frozen. It isn't extrapolated to a complete basis.", "thermal_terms": "An ideal gas at 1 bar, of rigid rotors with PBE0-D3(BJ)'s unscaled harmonic vibrations. The entropy of modes under about 100 cm⁻¹ is damped by Grimme's formula. Only one conformer counts, so entropies and free energies of floppy molecules are rough. All the methods share these terms, and the spin–orbit shift.", "charges_and_bond_orders": "Intrinsic charges and spin populations come from the DFT code's own form of intrinsic atomic orbitals, and bond orders are Wiberg–Mayer indices in similar orbitals.", "spin_orbit_coupling": "Only degenerate radicals' first-order lowering is counted, from their PBE0 orbitals, or for a free atom from the DFT code's built-in PBE atom."}, "check_against_measurements": "This reaction counts as unchecked, as the check had too few cases like it. On 25 measured binding enthalpies of neutral ligands (mostly CO on transition metals, and amines and ethers on group 13), ωB97M-V is off by a mean of 13 kJ/mol (12%), and misses the marks that were set beforehand.", "check_of_the_search": "Of 139 random reactions that were searched again, with 2.5 times the effort and other random starts, 0 of 263 species and 2 of 32 saddles came out over 4 kJ/mol lower. The largest fall in a barrier was 41 kJ/mol (13%). The reaction enthalpies moved by a mean of 0.1 kJ/mol (0.04%). That leaves out 1 whose repeat hadn't ended.", "products_less_reactants": {"enthalpy_at_298_K_kJ_per_mol": {"ωB97M-V": 78.4, "PBE0-D3(BJ)": 78.8, "r²SCAN-D4": 79.1, "ωB97M(2)": 81.7, "CCSD(T)": 84.0}, "agreement": "The 5 values agree on its sign. They span 6 kJ/mol, or 7% of ωB97M-V's.", "its_parts_kJ_per_mol": {"ωB97M-V electronic energy": 84.3, "spin–orbit shift": 0.0, "PBE0-D3(BJ) zero-point energy": -5.4, "heating to 298 K": -0.5}, "PBE0-D3(BJ)_entropy_at_298_K_J_per_mol_K": 127, "ωB97M-V_Gibbs_energy_at_1_bar_kJ_per_mol": {"298 K": 40, "500 K": 13, "700 K": -14}, "D3(BJ)_dispersion's_part_of_PBE0's_value_kJ_per_mol": 12.8}, "the_broken_bond_in_PBE0-D3(BJ)": {"ligand": "C2H4", "binds": "by 2 of its 2 possible donor atoms", "distances_Å": {"Sc–C": [2.684, 2.685]}, "sum_of_those_bonds'_orders": 0.3, "ligand's_intrinsic_charge_e": 0.12, "ligand's_Bader_charge_e": 0.07, "electronic_energy_to_part_the_unrelaxed_fragments_kJ_per_mol": 90, "their_relaxation_afterwards_kJ_per_mol": {"the rest": -4, "the ligand": -1}}, "ceilings_on_the_rate": {"method": "A rough ceiling, as no path was searched: the equilibrium constant, times the rate at which the two products would rejoin if every collision of hard spheres 5 Å across did so, and at most kT/h. A barrier to rejoining, a change of spin or the need to line up makes the real rate lower, perhaps by powers of ten. It's the forward rate alone, in the high-pressure limit, so a small molecule at a reactor's pressure can be far slower, and a surface far faster. The rates aren't checked against measurements, and an error of 10 kJ/mol changes one 8-fold at 300 °C. The methods share their entropies, whose error can be tenfold too, and isn't in the spread.", "200 °C": {"log10_of_the_rate_per_s": {"ωB97M-V": 8.1, "PBE0-D3(BJ)": 8.0, "r²SCAN-D4": 8.0, "ωB97M(2)": 7.7, "CCSD(T)": 7.4}, "spread_across_methods_in_powers_of_ten": 0.6, "in_ωB97M-V": {"set_by": "the products' parting", "ΔH_kJ_per_mol": 76, "log10_of_the_prefactor_of_exp(−ΔH/RT)_per_s": 16.4}}, "300 °C": {"log10_of_the_rate_per_s": {"ωB97M-V": 9.6, "PBE0-D3(BJ)": 9.5, "r²SCAN-D4": 9.5, "ωB97M(2)": 9.3, "CCSD(T)": 9.0}, "spread_across_methods_in_powers_of_ten": 0.5, "in_ωB97M-V": {"set_by": "the products' parting", "ΔH_kJ_per_mol": 74, "log10_of_the_prefactor_of_exp(−ΔH/RT)_per_s": 16.3}}, "400 °C": {"log10_of_the_rate_per_s": {"ωB97M-V": 10.6, "PBE0-D3(BJ)": 10.6, "r²SCAN-D4": 10.5, "ωB97M(2)": 10.3, "CCSD(T)": 10.2}, "spread_across_methods_in_powers_of_ten": 0.4, "in_ωB97M-V": {"set_by": "the products' parting", "ΔH_kJ_per_mol": 73, "log10_of_the_prefactor_of_exp(−ΔH/RT)_per_s": 16.2}}}, "species": [{"species": "ScCl3(C2H4)", "name": "trichloro(ethylene)scandium", "formula": "C2H4Cl3Sc", "spin": "singlet", "starts_relaxed": {"by the learned potential": 40, "by DFT, until clearly higher": 1}, "in_PBE0-D3(BJ)": {"bonds_to_the_centre": [{"ligand": "Cl", "count": 3, "distances_Å": {"Sc–Cl": 2.285}, "bond_order": 0.91, "relaxed_force_constant_N_per_m": 204, "ligand's_intrinsic_charge_e": -0.45}, {"ligand": "C2H4", "count": 1, "binds": "by 2 of its 2 possible donor atoms", "distances_Å": {"Sc–C": [2.684, 2.685]}, "sum_of_those_bonds'_orders": 0.3, "ligand's_intrinsic_charge_e": 0.12}], "angles_degrees": {"C2H4–Sc–Cl": [96, 100], "Cl–Sc–Cl": [117, 118, 119]}, "centre's_charge_e": {"intrinsic": 1.25, "Bader": 1.98}, "dipole_moment_D": 4.12, "highest_filled_level_eV": -8.84, "orbital_gap_eV": 5.99, "zero_point_energy_kJ_per_mol": 149.0, "entropy_at_298_K_J_per_mol_K": 422, "strongest_harmonic_infrared_bands_[cm⁻¹,km/mol]": [[210, 17], [348, 14], [459, 306], [1043, 111], [1467, 16]], "atoms_Å": "Sc 0.000 0.000 0.000; Cl 1.591 -1.118 -1.201; Cl -0.887 -1.015 1.846; Cl -1.324 1.482 -1.134; C 1.080 1.795 1.678; C 1.922 1.762 0.641; H 1.284 1.258 2.597; H 0.170 2.389 1.647; H 2.845 1.196 0.673; H 1.722 2.327 -0.265"}}, {"species": "ScCl3", "name": "scandium trichloride", "formula": "Cl3Sc", "spin": "singlet", "starts_relaxed": {"by the learned potential": 16, "by DFT, until clearly higher": 3}, "in_PBE0-D3(BJ)": {"bonds_to_the_centre": [{"ligand": "Cl", "count": 3, "distances_Å": {"Sc–Cl": 2.269}, "bond_order": 0.94, "relaxed_force_constant_N_per_m": 221, "ligand's_intrinsic_charge_e": -0.44}], "angles_degrees": {"Cl–Sc–Cl": [120]}, "centre's_charge_e": {"intrinsic": 1.32, "Bader": 2.01}, "dipole_moment_D": 0.01, "highest_filled_level_eV": -9.26, "orbital_gap_eV": 6.06, "zero_point_energy_kJ_per_mol": 9.4, "entropy_at_298_K_J_per_mol_K": 330, "strongest_harmonic_infrared_bands_[cm⁻¹,km/mol]": [[481, 384]], "atoms_Å": "Sc 0.000 0.000 0.000; Cl -1.474 -0.930 -1.454; Cl -0.661 0.530 2.105; Cl 2.135 0.407 -0.653"}}, {"species": "C2H4", "name": "ethylene", "formula": "C2H4", "smiles": "C=C", "spin": "singlet"}], "run_times": ["search over shapes, conformers and spins, with the learned potential OrbMol-v2, 3 runs (4 to 10 atoms): 13 to 68 s each on 4 vCPUs (AMD EPYC).", "PBE0-D3(BJ) relaxations and vibrations, in the DFT code, 3 runs (4 to 10 atoms): 10 to 210 s each on 4 vCPUs (AMD EPYC).", "single points in four functionals, with PBE0's charges and bond orders, in the DFT code, 3 runs (4 to 10 atoms): 17 to 144 s each on 4 vCPUs (AMD EPYC).", "CCSD(T) in a triple-zeta basis, and MP2 in a quadruple-zeta one, in the DFT code (10 atoms): 70 s on 16 vCPUs (AMD EPYC).", "CCSD(T) in a triple-zeta basis, and MP2 in a quadruple-zeta one, in the DFT code (4 atoms): 23 s on 8 vCPUs (AMD EPYC).", "CCSD(T) in a triple-zeta basis, and MP2 in a quadruple-zeta one, in the DFT code (6 atoms): 5 s on 4 vCPUs (AMD EPYC).", "PBE0-D3(BJ) single points of the two unrelaxed fragments, in the DFT code (4 atoms): 8 s on 4 vCPUs (AMD EPYC)."]}